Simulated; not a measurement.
{"formula": "Ag8InSn2", "space_group": "C2/m", "property": "plasma frequency and Fermi velocity", "method": {"name": "r²SCAN", "program": "The DFT code and BoltzTraP2 26.3.1", "known_error": "In our tests on 28 metals, its plasma frequencies missed the measured ones by 13% in the median and were mostly too high, most of all in the magnets Fe and FeSn, at 1.7 and 2.6 times the measured."}, "notes": ["BoltzTraP2 interpolated the bands from 2003 irreducible k-points. The sums over the Fermi surface are at 300 K, without spin–orbit coupling. The plasma frequency is Drude's, unscreened. All electrons are taken to have one mean free path λ, which isn't calculated. Correlations that make electrons heavier are left out.", "The remaining notes are on the crystal's structure and ground state.", "r²SCAN puts grey tin, the reference for Sn, about 0.1 eV per atom too far below white tin, the metal (against the real difference in Mehl et al., arXiv:2010.07168). So a metal's formation energy can be about 0.1 eV too high for each Sn atom, as our fit to measured intermetallics also finds, with a wide scatter. That changes its energy above the hull only where elemental Sn is a competing phase."], "values": {"plasma_frequency_eV": 5.3, "rms_fermi_velocity_1e5_m_per_s": 8.48, "resistivity_times_mean_free_path_1e-16_ohm_m2": 15.8, "lowest_plasma_frequency_eV": 5.07, "highest_plasma_frequency_eV": 5.42, "resistivity_times_mean_free_path_along_best_axis_1e-16_ohm_m2": 15.0, "resistivity_times_mean_free_path_along_worst_axis_1e-16_ohm_m2": 17.1}, "structure": {"cell": {"a": 7.131, "b": 13.06, "c": 5.214, "beta": 113.8}, "sites": [["Ag", "4g", 0, 0.2226, 0], ["Ag", "4i", 0.4257, 0, 0.2143], ["Ag", "8j", 0.2089, 0.1113, 0.7066], ["In", "2a", 0, 0, 0], ["Sn", "4h", 0, 0.3028, 0.5]], "relaxed_in": "r²SCAN", "starting_structure": "a calculated one from the Alexandria database"}, "ground_state": {"method": "r²SCAN", "program": "dft", "energy_above_hull_meV_per_atom": 118, "magnetic_order": "none"}, "notes_on_the_results": {"notes": ["The plasma frequency is 5.42 eV along b, 5.40 at 12° from [101] and 5.07 at 7° from [10−1], with a root mean square of 5.30. On their own k-mesh, these sums have 0.30 states per eV and atom at the Fermi level.", "The resistivity times λ is 15.0 × 10⁻¹⁶ Ω m² at 12° from [101], 15.4 along b and 17.1 at 7° from [10−1], with a harmonic mean of 15.8."]}, "run_times": {"this_property": ["r²SCAN single point with band energies, 9 runs (11 atoms, 192 k-points): from 11 s (bands at 109 k-points) to 71 s (bands at 755 k-points) on 16 vCPUs, summing to 4.3 min.", "BoltzTraP2, band interpolation and Boltzmann transport, 4 runs (11 atoms, 6 bands): from 6 s (109 irreducible k-points) to 20 s (2,003 irreducible k-points) on 4 vCPUs (AMD EPYC), summing to 42 s.", "Together these used 72 vCPU-minutes."]}}